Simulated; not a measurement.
{"formula": "NiSi", "space_group": "Pnma", "property": "a first look at the mean thermal expansion and, from orthorhombic up, each axis's", "method": {"name": "quasi-harmonic phonons in a learned potential, starting from the crystal as relaxed in r²SCAN", "program": "the learned potential PET-OMAD", "settings": {"potential": "PET-OMAD"}, "run_in": "PET-OMAD", "by_quantity": ["Grüneisen parameter: PET-OMAD, quasi-harmonic to first order, on a structure that the potential relaxed and DFT didn't, at 300 K", "heat capacity: PET-OMAD, quasi-harmonic to first order, at constant pressure, on a structure that the potential relaxed and DFT didn't, at 300 K", "linear thermal expansion: PET-OMAD, quasi-harmonic to first order, on a structure that the potential relaxed and DFT didn't, at 300 K; a mean over directions"], "in_general": "The potential, not DFT, relaxes the crystal, whose phonons are calculated with it pulled and pushed. Grüneisen's relation gives the expansion, at the volume of 0 K. A potential's phonons can change erratically with strain. Which axis expands most is often wrong. The potential gives the forces and stresses. Our own scripts relax the crystal and take its compliance and force constants by finite differences, phonopy interpolates those, and the scripts sum over the modes.", "caveats": ["In our test PET-OMAD ranked the axes rightly for only 11 of 22 crystals. It leaves out electrons, spins, defects, melting and other changes of phase, and any anharmonicity beyond the modes' shift with strain.", "This first-order formula was chosen here over the full quasi-harmonic one because it matched measured expansions better, and this crystal may have been among those compared."]}, "caution": "Some of these results are doubtful; see the notes after them.", "values": {"mean_linear_thermal_expansion_at_300_K_by_a_learned_potential_in_10⁻⁶/K": 9.7, "mean_linear_thermal_expansion_from_300_to_1000_K_by_a_learned_potential_in_10⁻⁶/K": null, "mean_Grüneisen_parameter_at_300_K_by_a_learned_potential": 1.67, "thermal_pressure_coefficient_at_300_K_by_a_learned_potential_in_MPa/K": 5.07, "Reuss_bulk_modulus_at_300_K_by_a_learned_potential_in_GPa": null, "heat_capacity_at_constant_pressure_at_300_K_by_a_learned_potential_in_J/(K·mol_of_atoms)": 22.0, "thermal_expansion_along_a_at_300_K_by_a_learned_potential_in_10⁻⁶/K": 21.7, "thermal_expansion_along_b_at_300_K_by_a_learned_potential_in_10⁻⁶/K": -12.3, "thermal_expansion_along_c_at_300_K_by_a_learned_potential_in_10⁻⁶/K": 19.7}, "structure": {"cell": {"a": 5.105, "b": 3.353, "c": 5.559}, "sites": [["Ni", "4c", 0.0079, 0.25, 0.1888], ["Si", "4c", 0.1787, 0.25, 0.584]], "relaxed_in": "r²SCAN", "starting_structure": "a measured one from the Crystallography Open Database"}, "notes_on_the_results": {"notes": ["Thermal expansion, quasi-harmonic to first order, in the learned potential PET-OMAD, which learned PBEsol. The potential itself relaxed the crystal, to 11.83 Å³ per atom, and every value here is for that structure, which DFT didn't relax. The phonons are on a dense mesh, with the crystal pulled and pushed a little. The axes are those of its cell in Pnma, with a = 5.10, b = 3.36 and c = 5.52 Å. The values along them are very unsure: the length of our pulls alone can part two equivalent directions by 10 × 10⁻⁶/K, as it did when hcp Zr was treated as orthorhombic. In our test PET-OMAD ranked the axes rightly for only 11 of 22 crystals. It leaves out electrons, spins, defects, melting and other changes of phase, and any anharmonicity beyond the modes' shift with strain.", "At 300 K the mean linear coefficient is 9.7 × 10⁻⁶/K: 21.7 along a, −12.3 along b and 19.7 along c. The mean coefficient is 4.3 at 100 K, 8.2 at 200 K, 10.3 at 400 K, 10.6 at 500 K and 10.9 at 700 K. By 1000 K its length along an axis has changed by over 1.7%, beyond which this first-order theory isn't trusted. At face value, and if the crystal stays solid, it gives an average of 10.7 from 300 to 1000 K, which isn't counted as a result. The modes and the stiffness are kept as at 0 K, so a real crystal's coefficient usually rises further when hot.", "At 300 K the coefficient is the mean Grüneisen parameter, 1.67, times the heat capacity, 3.03 J/(K cm³), over three times the bulk modulus, 174.6 GPa by Reuss's bound, all at the volume that zero-point motion gives at 0 K. The first two multiply to the thermal pressure coefficient, by which the pressure rises at fixed volume: 5.07 MPa/K.", "The lowest third of the modes, at 154 cm⁻¹ on average and with 78% of their kinetic energy on Ni, have a Grüneisen parameter of 1.60, and add 3.4 × 10⁻⁶/K to the mean coefficient. For the middle third (255 cm⁻¹, 54% on Ni) those are 1.68 and 3.3, and for the highest (370 cm⁻¹, 82% on Si) 1.76 and 3.0.", "If the cell were held, the thermal pressure would grow by 5.66 along a, 4.56 along b and 4.70 along c, in MPa/K. The compliances that turn that into strain, at the volume of 0 K, are S₁₁ = 10.0, S₂₂ = 20.2, S₃₃ = 10.1, S₁₂ = −10.5, S₁₃ = 2.73 and S₂₃ = −9.51 per TPa.", "Zero-point motion changes the static crystal's volume by +0.64%, and warming to 300 K by a further +0.52%. The bulk modulus, 170.9 GPa in the static crystal, rises with that, where a crystal's usually falls. So the 177.9 GPa that it comes to when warm isn't counted as a result, and the coefficients, which are divided by it, are less sure. The heat capacity at 300 K is 21.7 J/(K·mol of atoms) at constant volume, and 22.0 at constant pressure."], "on_the_method": {"caveats": ["The phonons are on a dense mesh, with the crystal pulled and pushed a little. The axes are those of its cell in Pnma, with a = 5.10, b = 3.36 and c = 5.52 Å. The values along them are very unsure: the length of our pulls alone can part two equivalent directions by 10 × 10⁻⁶/K, as it did when hcp Zr was treated as orthorhombic."]}}, "run_times": {"this_calculation": ["The learned potential PET-OMAD, relaxation (8 atoms): 11 s on 4 vCPUs (AMD EPYC).", "The learned potential PET-OMAD, relaxation, and quasi-harmonic phonons in supercells (8-atom unit cell): 1.8 min on 4 vCPUs (AMD EPYC).", "Together these used 7.7 vCPU-minutes."]}}